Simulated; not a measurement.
{"material": "amorphous Hf₅₇Al₄₃ oxynitride with 18% N", "family": "amorphous high-κ oxides", "design": {"base": "Hf", "second": "Al", "second_percent": 43, "third": null, "third_percent": 0, "fourth": null, "fourth_percent": 0, "nitrogen": 18}, "nominal_atomic_percent": {"Al": 16.3, "Hf": 21.61, "N": 11.18, "O": 50.91}, "method": "One cell of this glass, which learned potentials quenched from the melt and DFT then relaxed. One cell's values scatter about the glass's. Springs kept the hot anions from pairing. So fast a quench leaves more disorder than a real glass has, and the composition may really crystallise or unmix. VASP then calculated the cells in r²SCAN+rVV10 at one k-point, without spin. A cell counts as relaxed if no force is over 0.15 eV/Å. A learned potential proposes how the ions follow a strain or a field, and directions in which it slides are pinned. That can leave one cell's modulus a fifth too high. The moduli are Voigt's averages, an upper bound. Neighbours are counted within 1.32 times the cation's usual distance to its three nearest anions, and their means are over the cations. The mean bond length averages each kind of bond's median. The formation energy is from the elements' crystals and molecules, whose runs had their own cutoff and k-meshes, with no correction. The electrons' responses are plain r²SCAN's. The spectrum is of independent electrons on a finer mesh, with the empty bands raised by HSE06's shift. Tauc's line is fitted where α is 30,000 to 200,000 per cm, and no gap is given where it ends well below the cells' lowest transitions. The index is at 633 nm, from ε∞ in a finite field, with that spectrum's dispersion.", "check_against_measurements": {"summary": "Against measurements on dense films and bulk glasses of oxides and oxynitrides, this method's mean error, and its root-mean-square error in a change, were: density 1% low and 5% (45 cases); Young's modulus 18% low and 21% (29 cases); index 1% high and 3% (34 cases); dielectric constant κ 3% low and 37% (76 cases); Tauc gap 13% low and 23% (31 cases, and 1 with no value). Over amorphous materials of all sorts, they were 1% high and 2% for 50 bond lengths, and 1% high and 13% for 53 coordination numbers. No formation energy or thermal conductivity was compared.", "properties": {"density": {"bar": "met", "least_change_taken_as_resolved": "12%"}, "Young's modulus": {"bar": "missed, with an error in a change of 21% (23% among films), against a bar of 11% and 64% for predicting no change", "least_change_taken_as_resolved": "26%"}, "refractive index": {"bar": "missed, with an error in a change of 4.1% among films, against a bar of 3.5% and 19% for predicting no change", "least_change_taken_as_resolved": "7%"}, "dielectric constant κ": {"bar": "missed, with an error in a change of 37% (45% among films), against a bar of 15% and 90% for predicting no change", "least_change_taken_as_resolved": "57%"}, "Tauc gap": {"bar": "missed, with an error in a change of 23%, against a bar of 9% and 39% for predicting no change", "least_change_taken_as_resolved": "26%"}, "mean bond length": {"bar": "missed, with an error in a change of 2.7% among films, against a bar of 2% and 22% for predicting no change", "least_change_taken_as_resolved": "4%"}, "mean coordination number": {"bar": "missed, with an error in a change of 13% (15% among films), against a bar of 10% and 69% for predicting no change", "least_change_taken_as_resolved": "17%"}}}, "atoms_in_the_cell": {"Al": 17, "Hf": 21, "N": 11, "O": 51}, "density_g_per_cm3": 7.344, "youngs_modulus_gpa": 154.061, "mean_coordination": 5.342, "mean_bond_length_angstrom": 2.007, "formation_energy_ev_per_atom": -3.109, "bulk_modulus_gpa": 111.72, "shear_modulus_gpa": 60.646, "failures": [], "structure_from_the_learned_potential": {"cubic_cell_side_angstrom": 10.565, "positions_angstrom": {"Al": [[2.111, 1.439, 2.891], [1.636, 9.683, 8.447], [0.385, 8.134, 5.802], [4.44, 7.583, 3.02], [7.954, 6.476, 8.698], [6.987, 6.246, 3.381], [2.271, 7.251, 4.37], [9.607, 3.881, 4.354], [1.732, 4.589, 2.959], [1.786, 4.889, 6.095], [6.29, 7.426, 0.498], [1.867, 7.679, 1.286], [3.728, 0.907, 8.961], [7.325, 4.049, 6.977], [6.197, 4.567, 0.075], [0.419, 6.714, 8.11], [8.898, 2.845, 10.049]], "Hf": [[7.906, 10.444, 0.681], [9.18, 0.626, 4.868], [1.668, 1.626, 5.869], [5.743, 1.246, 6.671], [0.54, 0.22, 0.388], [4.063, 9.984, 0.705], [5.367, 0.217, 3.504], [3.622, 6.864, 9.045], [7.474, 8.673, 5.698], [3.824, 9.332, 6.353], [4.397, 3.562, 4.533], [9.22, 5.712, 1.506], [3.59, 2.858, 1.081], [1.042, 4.278, 10.02], [7.153, 2.82, 2.379], [5.36, 6.301, 6.103], [3.599, 3.897, 8.133], [9.195, 10.016, 7.743], [10.046, 3.247, 7.312], [9.96, 8.594, 2.645], [6.328, 9.185, 8.74]], "N": [[4.909, 10.376, 7.973], [10.281, 1.355, 6.562], [7.468, 6.049, 0.01], [4.381, 0.531, 5.306], [2.851, 3.106, 3.228], [9.477, 9.204, 5.592], [2.474, 10.417, 9.948], [8.032, 8.242, 7.924], [7.562, 0.332, 6.254], [3.696, 5.74, 7.17], [6.135, 9.268, 0.324]], "O": [[5.886, 3.349, 6.26], [5.52, 7.362, 9.367], [0.356, 8.484, 7.736], [1.412, 4.14, 7.77], [0.78, 6.389, 6.407], [4.553, 2.229, 8.079], [4.332, 9.249, 2.599], [7.197, 6.783, 5.038], [3.038, 3.279, 6.089], [0.507, 7.587, 4.03], [5.774, 2.336, 3.789], [8.17, 3.175, 8.283], [9.816, 4.185, 0.405], [3.295, 7.917, 0.267], [2.787, 7.05, 2.655], [6.772, 0.871, 2.062], [7.346, 3.205, 0.318], [2.13, 4.566, 1.184], [6.818, 5.624, 7.538], [5.326, 3.829, 1.541], [1.123, 0.823, 4.182], [7.831, 4.766, 2.85], [9.468, 9.253, 0.674], [2.942, 8.42, 8.051], [10.499, 2.73, 9.197], [6.554, 9.339, 4.075], [7.787, 0.07, 9.181], [2.064, 8.686, 5.517], [4.142, 7.58, 4.784], [9.163, 10.343, 3.011], [0.565, 3.589, 5.424], [8.712, 4.146, 5.895], [3.709, 0.927, 2.223], [5.782, 6.874, 2.157], [5.347, 5.283, 4.28], [8.759, 2.422, 3.747], [2.336, 5.435, 4.487], [1.408, 1.758, 1.332], [1.619, 6.193, 9.36], [4.705, 4.813, 9.646], [9.247, 1.392, 0.498], [9.594, 5.772, 8.544], [5.601, 8.233, 6.736], [0.093, 10.522, 9.014], [0.249, 6.916, 1.273], [2.657, 3.042, 9.757], [1.255, 9.323, 1.729], [10.496, 4.727, 3.064], [4.547, 1.315, 10.541], [8.404, 7.269, 2.643], [2.353, 0.313, 7.252]]}}, "structure_relaxed_by_dft": {"cubic_cell_side_angstrom": 10.539, "positions_angstrom": {"Al": [[2.078, 1.408, 2.876], [1.631, 9.668, 8.418], [0.384, 8.1, 5.767], [4.448, 7.568, 3.027], [7.947, 6.462, 8.668], [6.961, 6.212, 3.39], [2.288, 7.218, 4.371], [9.574, 3.882, 4.345], [1.726, 4.571, 2.96], [1.824, 4.886, 6.103], [6.286, 7.41, 0.505], [1.867, 7.672, 1.311], [3.708, 0.916, 8.939], [7.299, 4.035, 6.963], [6.162, 4.566, 0.08], [0.42, 6.7, 8.086], [8.864, 2.843, 10.018]], "Hf": [[7.916, 10.399, 0.734], [9.182, 0.631, 4.818], [1.669, 1.623, 5.827], [5.725, 1.247, 6.662], [0.539, 0.221, 0.386], [4.069, 9.954, 0.702], [5.334, 0.229, 3.49], [3.606, 6.849, 9.037], [7.473, 8.646, 5.672], [3.819, 9.297, 6.327], [4.371, 3.582, 4.528], [9.201, 5.706, 1.517], [3.559, 2.831, 1.084], [1.032, 4.258, 9.995], [7.124, 2.814, 2.368], [5.365, 6.285, 6.101], [3.596, 3.879, 8.112], [9.179, 10.015, 7.726], [10.029, 3.252, 7.286], [9.944, 8.575, 2.67], [6.33, 9.167, 8.713]], "N": [[4.896, 10.358, 7.95], [10.257, 1.346, 6.533], [7.455, 6.036, 0.01], [4.348, 0.554, 5.3], [2.814, 3.067, 3.248], [9.466, 9.164, 5.478], [2.458, 10.392, 9.929], [8.031, 8.216, 7.879], [7.554, 0.333, 6.22], [3.66, 5.716, 7.115], [6.135, 9.251, 0.336]], "O": [[5.832, 3.379, 6.252], [5.5, 7.364, 9.353], [0.35, 8.47, 7.692], [1.41, 4.125, 7.765], [0.789, 6.369, 6.386], [4.586, 2.233, 8.098], [4.306, 9.224, 2.589], [7.204, 6.756, 5.041], [3.032, 3.245, 6.087], [0.533, 7.528, 4.009], [5.746, 2.355, 3.782], [8.143, 3.15, 8.254], [9.777, 4.179, 0.402], [3.277, 7.905, 0.268], [2.802, 7.026, 2.656], [6.737, 0.871, 2.07], [7.309, 3.204, 0.308], [2.122, 4.544, 1.19], [6.796, 5.607, 7.535], [5.296, 3.816, 1.544], [1.067, 0.792, 4.153], [7.825, 4.747, 2.855], [9.477, 9.199, 0.67], [2.934, 8.403, 8.026], [10.466, 2.712, 9.171], [6.486, 9.289, 4.066], [7.791, 0.052, 9.171], [2.059, 8.674, 5.491], [4.142, 7.574, 4.79], [9.097, 10.34, 2.914], [0.569, 3.587, 5.42], [8.675, 4.136, 5.875], [3.683, 0.919, 2.22], [5.779, 6.859, 2.155], [5.347, 5.294, 4.248], [8.743, 2.417, 3.733], [2.373, 5.398, 4.48], [1.402, 1.773, 1.316], [1.615, 6.178, 9.337], [4.663, 4.833, 9.636], [9.21, 1.395, 0.495], [9.579, 5.735, 8.508], [5.596, 8.212, 6.733], [0.095, 10.503, 8.987], [0.255, 6.908, 1.282], [2.648, 3.012, 9.73], [1.265, 9.318, 1.755], [10.471, 4.718, 3.064], [4.532, 1.309, 10.52], [8.382, 7.258, 2.645], [2.34, 0.327, 7.235]]}}, "run_times": ["melt and quench on the learned potential PET-MAD-S 1.6 (with VASP's single points, to correct its pressure), 6 runs (98 to 103 atoms): 3,430 to 7,391 s each on 4 vCPUs (AMD EPYC, Intel Xeon).", "r²SCAN+rVV10 relaxation in VASP, 6 runs (98 to 103 atoms): 255 to 1,037 s each on 16 vCPUs (AMD EPYC, Intel Xeon).", "r²SCAN response to a field in VASP, 4 runs (98 to 103 atoms): 692 to 3,019 s each on 16 vCPUs (AMD EPYC, Intel Xeon).", "r²SCAN+rVV10 force constants in VASP, 4 runs (98 to 103 atoms): 470 to 825 s each on 16 vCPUs (AMD EPYC, Intel Xeon).", "r²SCAN+rVV10 elastic constants in VASP, 6 runs (98 to 103 atoms): 721 to 1,554 s each on 16 vCPUs (AMD EPYC, Intel Xeon).", "HSE06 levels in VASP, 4 runs (98 to 103 atoms): 215 to 262 s each on 16 vCPUs (AMD EPYC).", "r²SCAN optical spectrum in VASP, 4 runs (98 to 103 atoms): 708 to 855 s each on 16 vCPUs (AMD EPYC)."]}